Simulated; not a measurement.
{"film": "amorphous SiOₓ with x = 1.75", "guest": "Ag", "charge": "0", "method": "Plane-wave PAW DFT in our DFT code, at Γ, in fixed periodic cells with one added atom of the guest. Many starts were proposed by a learned potential, and r²SCAN found every structure here, with a cutoff of 330 eV, coarse grids and a held total spin. Energies are single points at those structures, with a free spin and the program's search for lower electronic states, in r²SCAN, r²SCAN+rVV10 and PBEsol at 570 eV, and in HSE06 and DD-PBE0 at 510 eV. (The cutoffs are smooth, and the program's warnings quote their upper ends, 10% higher.) Another method may prefer another site, spin or path than r²SCAN's. DD-PBE0 is PBE0 with 1/ε∞ of exact exchange, here 0.43. A full shell with a wide gap was tested for a magnetic state only in r²SCAN. There is no spin–orbit coupling, and no thermal or zero-point term. A cell's highest filled and lowest empty Kohn–Sham levels are given where they lie at the guest, shifted for its images, which can put them outside the gap.", "cells": "The film is modelled by 5 periodic cells, with no surface, which were chosen from 12 for a low energy and a wide gap. Each was built from chosen groups, with no dangling bond, by Wooten, Winer and Weaire's bond switching on our own rough springs, at a chosen 2.2 g/cm³, so its chemistry is assumed, and a deposited film has more defects. The learned potential PET-MAD-S 1.6 then relaxed each, with or without a brief anneal, and kept whichever of 30 or more local disturbances lowered it, and r²SCAN+rVV10 relaxed it to zero stress. This record uses 2 of them.", "check_against_measurements": "This film and charge haven't been checked. In the method's main check, which it missed, singly charged ions' barriers in SiO₂ and As₂Se₃ were about a quarter too low. Six looser comparisons were from 56% too low to 31% too high, and four disputed or doubtful measurements were missed by factors of 2 to 9.", "known_errors": "Cells' barriers scatter by a median 21% of their mean. A missed chain leaves a barrier too high, and a missed site too low. Searched twice as hard from another seed, 11 barriers under 2.8 eV moved by a mean of 7% (37% at worst). Higher ones are usually too high: 11 moved by a mean of 12% (39% at worst), mostly downwards. The RPA, at r²SCAN's structures, differed from 113 full shells' barriers by a mean of 4%, and VASP's r²SCAN from 14 barriers by 1%. In cells four times as large, 9 barriers at charge +1 moved by a mean of 1.4%, and 3 other saddles weren't found again. Real films have rarer and deeper traps, and other defects, than a few small cells do.", "film_alone": {"atoms_in_a_cell": {"Si": 40, "O": 70}, "density_g_per_cm3": 2.28, "r²SCAN_permittivity_at_Γ_as_a_median_of_three_cells": {"static": 4.16, "optical": 2.35}, "gap_at_Γ_eV": {"r²SCAN": 4.88, "r²SCAN+rVV10": 4.83, "PBEsol": 4.38, "HSE06": 5.78, "DD-PBE0": 8.06}}, "definitions": "A cell's barrier is the highest top on the lowest chain of hops found that takes the guest from its lowest site to a site at least 10 Å away, and counts from the lowest site. The search, in r²SCAN, pulled the guest from the low sites in many directions, ran elastic bands between some of them, converged the saddles that mattered, and relaxed to both sides of each. The other methods were run only at the first site and r²SCAN's one or two highest tops, so they can miss their own highest. It's that atom's own barrier, with no field and no other defect. The charge is the whole cell's, and the barrier has no correction for its images. The film's strain energy is that of its atoms as they stand, with the guest taken away, over the untouched film. Its lasting change compares the last site with the first, each emptied and relaxed. Two of the film's atoms count as bonded up to 0.33 Å over their covalent radii's sum, unless both are Si, Ge, B or P and they share two or more N, O or C neighbours. A bond is listed as broken or made only if their distance also changes by over 0.5 Å, and a metal's contacts with metals, Si or Ge aren't listed.", "this_charge's_mean_energy_over_the_stablest_at_mid-gap_eV": {"r²SCAN": 0.19, "HSE06": 0.25}, "mean_barrier_eV": {"r²SCAN": 0.86, "r²SCAN+rVV10": 0.85, "PBEsol": 0.79, "HSE06": 0.91, "DD-PBE0": 0.91}, "methods_spread_percent_of_r²SCAN's": 14, "methods_agree_on_the_cells'_order": true, "rates": {"about": "log₁₀ of the rate a second of such a move, from each method's mean barrier, with an assumed prefactor of 10¹³ a second, no field, and the film and the charge unchanged. An error of 0.2 eV is 1.5 powers of ten at 400 °C.", "100 °C": {"r²SCAN": 1.4, "r²SCAN+rVV10": 1.5, "PBEsol": 2.3, "HSE06": 0.7, "DD-PBE0": 0.7, "r²SCAN's_slowest_and_fastest_cells": [-2.1, 4.7]}, "400 °C": {"r²SCAN": 6.6, "r²SCAN+rVV10": 6.6, "PBEsol": 7.1, "HSE06": 6.2, "DD-PBE0": 6.2, "r²SCAN's_slowest_and_fastest_cells": [4.6, 8.4]}}, "by_cell": {"cell 1": {"search": "146 pulls and 4 bands met 22 sites and 13 converged saddles, in 4,300 force calls, until nothing was left to try.", "barrier_eV": {"r²SCAN": 1.12, "r²SCAN+rVV10": 1.08, "PBEsol": 0.89, "HSE06": 1.27, "DD-PBE0": 1.27}, "r²SCAN": {"lowest_site": {"film's_bonds_changed": "none", "neighbours_Å": "none (the nearest is O at 3.08)", "cell's_moment_μB": 1.0, "guest's_Hirshfeld_moment_μB": 0.67, "highest_filled_level": {"over_the_film's_valence_edge_eV": 2.32, "share_on_the_guest": 0.68}, "lowest_empty_level": {"over_the_film's_valence_edge_eV": 3.31, "share_on_the_guest": 0.63}, "film's_strain_energy_eV": 0.01, "atoms_within_3.6_Å_of_the_guest_xyz": "O 1.58 -0.06 2.65; O 0.13 3.12 0.31; O 2.71 1.33 -1.41; O -2.39 -2.35 -0.07; Si -0.13 2.77 1.89; O -1.58 -1.47 2.68; O -1.63 2.20 2.23; O 3.54 -0.51 0.23"}, "highest_top": {"distance_from_the_lowest_site_Å": 3.5, "film's_bonds_changed_since_then": "none", "neighbours_Å": "O 2.46, O 2.59, O 2.65, O 2.70, Si 2.83", "cell's_moment_μB": 1.0, "guest's_Hirshfeld_moment_μB": 0.51, "highest_filled_level": {"over_the_film's_valence_edge_eV": 3.34, "share_on_the_guest": 0.51}, "lowest_empty_level": {"over_the_film's_valence_edge_eV": 4.13, "share_on_the_guest": 0.45}, "film's_strain_energy_eV": 0.48, "atoms_within_3.6_Å_of_the_guest_xyz": "O -1.11 -1.18 -1.85; O -0.70 1.37 -2.08; O 1.69 1.54 1.34; O 0.08 -0.39 2.67; Si 0.59 1.17 2.52; Si 0.21 -1.98 2.32; O -0.95 -2.61 1.38; Si -1.52 0.13 -2.73; O 1.65 -2.25 1.62; O -0.62 2.24 2.47; Si -0.29 -2.51 -2.33; O 0.77 -3.11 -1.28; O 0.07 3.43 -0.49; Si -0.41 2.96 -1.95"}, "hops": [{"top_eV": 1.12, "neighbours_at_the_top_Å": "O 2.46, O 2.59, O 2.65, O 2.70, Si 2.83", "next_site_eV": 0.18, "neighbours_there_Å": "none (the nearest is O at 2.75)", "guest_moves_Å": 6.4, "film's_largest_move_Å": 0.1}, {"top_eV": 0.8, "neighbours_at_the_top_Å": "O 2.47, O 2.58, Si 2.60, Si 2.98", "next_site_eV": 0.0, "neighbours_there_Å": "none (the nearest is O at 3.08)", "guest_moves_Å": 6.1, "film's_largest_move_Å": 0.1}], "film's_bonds_changed_at_the_end": "none", "lasting_change_in_the_film_eV": 0.0}}, "cell 2": {"search": "90 pulls and 4 bands met 16 sites and 4 converged saddles, in 2,884 force calls, until nothing was left to try.", "barrier_eV": {"r²SCAN": 0.61, "r²SCAN+rVV10": 0.63, "PBEsol": 0.7, "HSE06": 0.55, "DD-PBE0": 0.55}, "r²SCAN": {"lowest_site": {"film's_bonds_changed": "none", "neighbours_Å": "O 2.39, Si 2.62, O 2.64, Si 3.09", "cell's_moment_μB": 1.0, "guest's_Hirshfeld_moment_μB": 0.39, "highest_filled_level": {"over_the_film's_valence_edge_eV": 2.36, "share_on_the_guest": 0.4}, "lowest_empty_level": {"over_the_film's_valence_edge_eV": 3.18, "share_on_the_guest": 0.41}, "film's_strain_energy_eV": 0.26, "atoms_within_3.6_Å_of_the_guest_xyz": "O 0.92 -1.70 1.40; Si -1.87 1.65 -0.81; O -1.59 0.53 -2.04; O 2.90 -0.06 0.76; O -2.09 0.16 2.17; Si -0.12 3.07 -0.28; O 0.54 2.87 1.21; Si 2.29 -0.99 1.95; O 0.95 2.84 -1.48; Si -3.05 0.89 1.07; Si -0.25 -2.42 2.34"}, "highest_top": {"distance_from_the_lowest_site_Å": 10.9, "film's_bonds_changed_since_then": "none", "neighbours_Å": "O 2.71, O 2.71", "cell's_moment_μB": 1.0, "guest's_Hirshfeld_moment_μB": 0.61, "highest_filled_level": {"over_the_film's_valence_edge_eV": 3.34, "share_on_the_guest": 0.6}, "lowest_empty_level": {"over_the_film's_valence_edge_eV": 4.2, "share_on_the_guest": 0.51}, "film's_strain_energy_eV": 0.1, "atoms_within_3.6_Å_of_the_guest_xyz": "O -1.95 -1.67 -0.86; O 0.18 1.08 2.47; O 0.15 -1.07 -2.49; O 1.82 2.01 0.57; Si 1.69 1.56 2.12; Si -1.12 -2.06 -2.20; O -2.48 -1.19 1.80; O 2.74 1.46 -1.73; Si -2.96 -1.96 0.42"}, "hops": [{"top_eV": 0.6, "neighbours_at_the_top_Å": "O 2.58, O 2.65", "next_site_eV": 0.1, "neighbours_there_Å": "none (the nearest is O at 3.29)", "guest_moves_Å": 6.9, "film's_largest_move_Å": 0.1, "lesser_sites_passed": 1}, {"top_eV": 0.61, "neighbours_at_the_top_Å": "O 2.71, O 2.71", "next_site_eV": 0.21, "neighbours_there_Å": "none (the nearest is O at 2.88)", "guest_moves_Å": 6.5, "film's_largest_move_Å": 0.1, "lesser_sites_passed": 1}], "film's_bonds_changed_at_the_end": "none", "lasting_change_in_the_film_eV": 0.0}}}, "run_times": ["further relaxations at one charge, in r²SCAN at the searches' cutoff, in our DFT code, 2 runs (111 atoms): 71 to 79 s each on one H100.", "a stretch of the search for hops, in r²SCAN at the searches' cutoff, in our DFT code, 2 runs (111 atoms): 492 to 821 s each on one H100.", "single points in r²SCAN, with the search for lower states, in our DFT code, 4 runs (110 to 111 atoms): 102 to 320 s each on 8 vCPUs (AMD EPYC 9755).", "single points in r²SCAN, then r²SCAN+rVV10, then PBEsol, with the search for lower states, in our DFT code, 5 runs (111 atoms): 171 to 243 s each on 8 vCPUs (AMD EPYC 9755).", "single points in HSE06, then DD-PBE0, with the search for lower states, in our DFT code, 5 runs (111 atoms): 23 to 30 s each on one H100.", "relaxations of the film with the guest taken out, in r²SCAN at the searches' cutoff, in our DFT code, 2 runs (110 atoms): 81 to 126 s each on 4 vCPUs (AMD EPYC 9755)."]}